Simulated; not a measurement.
{"film": "amorphous InGaZnO₄ of low density (4.75 g/cm³)", "defect": "a proton", "series": "Protons in whole cells of amorphous In–Ga–Zn oxides, from film to film", "method": "Plane-wave PAW DFT in our DFT code, at the one k-point (¼, ¼, ¼) and at the film's own fixed lattice. r²SCAN found the structures, with the middle of a smooth cutoff at 330 eV in the searches and then at 540 eV. HSE06, DD-PBE0 and HISS are single points at those structures, at 510 eV. DD-PBE0 has 1/ε∞ = 0.337 of exact exchange, by the film's calculated ε∞, and HISS is a double range-separated hybrid. An even number of electrons was relaxed without spin, and then tested for a lower magnetic state in r²SCAN, but not in the hybrids. \"HSE06, relaxed\" has each structure converged again in HSE06. The search alone was at the k-point (½, ½, ½). A site is named by the metals about its O in the perfect film. The proton was relaxed from three starts on every O, and from more on the lower ones, with no anneal of the film. The hydride was relaxed in holes throughout the cell, and again about the lowest. A minimum or a hop wasn't kept if its atoms that move over 0.5 Å are 20 or more, and form a chain across the cell, and so join their own images. A glass can relax for good when it's disturbed. So at low or limiting minima the defect was undone and the film relaxed, and any gain of over 0.05 eV was added back there, and at each minimum that is nearer to that film than to the first. That test can miss a gain, so a low site may still owe some of its depth to one. It can also find a gain that a form hadn't taken, which puts that form too high. At −1, H was also searched throughout the cell as a hydroxyl beside two electrons that metals trap, mostly by drawing two metals together as the O between them made way. That search was at (¼, ¼, ¼), and passed over any form whose undoing left the glass itself lower. Each such form has its own correction for images. It had no hops, so how fast it arises is unknown. Hops between those minima were then tried in rounds, the likeliest to carry the flow first, by nudged elastic bands or from guessed saddles, and each saddle was converged and relaxed down both sides. It gets the lesser of their gains, and lies no lower than either. A converged elastic band also joins its own ends, at its top, and a low one that failed to was run longer, with twice the images. A band can step over a narrow saddle or a gain, or pass through a minimum or a hop that spans the cell, and so may join its ends too low. The search paired only minima whose O lie within 3.5 Å in the perfect film, and tried at most two hops between two O. But the film can shift two O together, so a last stage also allowed pairs whose O lie further apart, and any hop that was guessed to be low. It tried those that were likely to lower the way across, in up to six rounds. The long-range barrier is the top of the lowest way that was found from a site to its own periodic image, over the cell's lowest site, without the zero-point energy. The diffusivity D is that of one defect in equilibrium on the whole periodic network, as the mean of three axes. The search aims at the lowest way in any direction, so D is often that of one channel, which repeats from cell to cell. Rates are from harmonic transition-state theory with quantum modes and no thermal expansion, times Skodje and Truhlar's tunnelling factor for a parabolic barrier. A prefactor is one saddle's rate divided by exp(−barrier/kT), so it includes the zero-point energy, which the barrier leaves out. Every method's rate has r²SCAN's prefactor, in which any other mode within 15 cm⁻¹ of zero counts as 15. The modes are the whole cell's, at the search's settings. A site's share of the time includes its vibrations' free energy, and a rate from the lowest site counts only for that site's share. Only the sites and saddles that matter most were converged at 540 eV, and have their own hybrids and modes. The rest keep the search's energies, moved as those moved on average, though a hybrid can reorder them by a few tenths of an eV. A linear fit of ours, of the hybrids' energies to interatomic distances, then picked any further minima of charge +1 that a hybrid might put under the lowest, and up to three of those were converged too. One was passed over if it lay in another relaxed film, or if its own or a neighbour's undoing showed a gain in r²SCAN, or by that fit one of over half its depth in a hybrid. No value is the fit's. It also picked saddles to converge, where their assumed heights made a hybrid's way across seem too low or too high. A step's free energy is never taken as lower than that of either end. Where unconverged minima more than halved D in that way, the weightiest were converged too. A missed hop would make D too low, and a missed deeper site too high. A real film also has rarer and deeper sites than one cell, and other defects that trap, so fewer defects should move more slowly there. A formation energy has the Fermi level at the same method's conduction edge, with the atoms at rest, counts O from ½O₂ and H from ½H₂, and has Kumagai and Oba's correction for a charge's images, as the mean over the cell's converged structures at that charge. The level is the Fermi level at which the lowest forms that were found at the two charges tie, wherever they lie in the cell. It's counted from that edge, so one in the gap is negative. D at the edge is for the Fermi level at the conduction edge, if the proton freely becomes the cell's lowest hydride or, where that was searched, its lowest hydroxyl beside two trapped electrons, which are assumed not to move. It counts H's own three modes in each. A hydride can in fact hop, which may raise it by several decades where the (+1/−1) level is in the gap, while a lower form at −1 would lower it. In, Ga and Zn count as bonded to O within 2.65, 2.35 and 2.5 Å, and to H within 2.45, 2.2 and 2.25. A bond to O is broken or made if it passes that by 0.15 Å on both sides.", "film's_making": "The film is modelled by 8 cubic, periodic and stoichiometric cells of 168 atoms, with no surface and no hydrogen of their own. A learned potential cooled each from a melt, at 10 K/ps from 1,900 to 700 K, in a swollen box that it then released, which left it less dense, with wider voids. r²SCAN relaxed the cells to zero pressure, though a cube keeps a shear stress of about 1 GPa, and aged them: it put a vacancy (neutral, and +2) or a proton at each O, or a hydride beside each metal atom, relaxed, undid that and relaxed again, and kept any form that was over 0.04 eV lower with no O–O or metal–metal bond. A wider search can still find lower ones. A sputtered or ALD film isn't made so, and its structure may differ.", "known_errors": "In six cells of different compositions, r²SCAN's search went on with more starts at every O and about 70% more hops, but within its limits on which minima it pairs. That moved the barrier by at most 0.04 eV (3%), and D at 300 °C by at most 0.4 of a decade. An anneal by a learned potential, of 32 ps at up to 900 K, then led to a deeper site in two, by 0.12 and 0.18 eV (9 and 15% of the barrier, and about a decade in D), or in all six, by up to 0.5, if changes that span the cell count. In 14 cells the lowest site and the two weightiest saddles were converged again in a cell eight times as large, in r²SCAN at the lower cutoff and with no new search. The heights of 27 saddles moved by 0.12 eV (root mean square; 9% of the mean barrier), and by up to 0.3, while 1 didn't converge. None of those cells was of lowered density. Some of a site's depth in a hybrid may be a gain of the film's that r²SCAN lacks. The remaining tests were of single hops in such films. At the full cutoff and with opposite finite differences, 12 hops' r²SCAN prefactors moved by 0.08 of a decade (root mean square; 20%), but the harmonic approximation itself wasn't tested. At the same structures, 31 r²SCAN barriers differed in VASP by 0.05 eV (root mean square; 6%). Against the RPA at the same structures, 36 barriers of defects with H were on average 12% lower in r²SCAN, and 7 to 8% in HSE06 and DD-PBE0, while HISS's scattered by 12%. For 24 of bare vacancies, the root mean square difference was 5% in HSE06 and DD-PBE0, 10% in r²SCAN and 14% in HISS.", "lab_check": "For H⁺ in crystalline In₂O₃, HSE06's diffusivity at 450 °C was 6 times the measured one, within our bar of 30 times, but its activation energy was 44% (0.21 eV) too high, which misses our bar of 25%. In amorphous InGaZnO₄, HSE06's diffusivity (a geometric mean of eight cells) was off from four measured ones by a factor of 12 (from the logarithms' root mean square), within the bar of 30, being about 12 times too low at 100 °C and 19 times too high at 400. Its activation energy was 54% (0.44 eV) over the slope through those four, which misses the bar of 25%, and the other methods' were 46 to 68% over. The search was widened after the first comparison, in which HSE06 had a factor of 14 and 61%. The four are from one study, by way of a later paper's figure, of films rich in H whose ratio we took to be 1:1:1, and don't lie on one line: deuterium's slope up to 200 °C is 0.89 eV, and H's from 300 °C is 1.29. In crystalline ZnO, where we set no bar as measured slopes disagree, HSE06's diffusivity at 300 °C was about 85 times two measured ones, which traps may lower. Models of films' anneals and transistors' drift that were built on like calculations have missed their tests against measurements.", "cell": {"name": "cell 3", "atoms": "In24 Ga24 Zn24 O96", "side_Å": 13.65, "film's_density_g/cm³": 4.75, "defects_per_cm³": "4e+20"}, "search": "432 relaxations and 383 tried hops (23 of them in the last stage) gave 332 minima and 329 saddles that were kept. Of those, 4 sites and 17 tops were converged at 540 eV and kept, which in r²SCAN at 300 °C have 100% of the defect's time and 75% of the resistance. The main ones are given.", "lowest_sites": [{"site": "O 123 (In3)", "hydrogen": [{"nearest_O_Å": 0.962, "next_O_Å": 3.14, "between_those_O_Å": 3.85, "nearest_O's_metals": "In at 2.12 Å (6 O), In at 2.13 Å (5 O)", "Bader_charge_e": 0.59}], "film's_change": {"furthest_move": "O by 1.37 Å", "move_over_0.5_Å": "4 O", "bonds_broken": "1 In–O and 1 Zn–O", "bonds_made": "2 In–O"}, "over_the_lowest_eV": {"r²SCAN": 0.0, "HSE06": 0.0, "DD-PBE0": 0.0, "HISS": 0.0, "HSE06, relaxed": 0.0}, "share_of_the_defect's_time_in_r²SCAN": {"100 °C": "89%", "400 °C": "73%"}}, {"site": "O 153 (InZn2)", "hydrogen": [{"nearest_O_Å": 0.963, "next_O_Å": 3.31, "between_those_O_Å": 3.22, "Bader_charge_e": 0.59}], "film's_change": {"furthest_move": "In by 0.76 Å", "move_over_0.5_Å": "1 In", "bonds_made": "1 In–O"}, "over_the_lowest_eV": {"r²SCAN": 0.01, "HSE06": 0.14, "DD-PBE0": 0.13, "HISS": 0.17, "HSE06, relaxed": 0.15}, "share_of_the_defect's_time_in_r²SCAN": {"100 °C": "3%", "400 °C": "3%"}}], "lowest_way_across_in_r²SCAN": {"steps": 20, "sites": "O 134 (In3Zn), O 102 (InGaZn), O 158 (InZn3), O 130 (In2Zn2), O 93 (In2GaZn), O 130 (In2Zn2), O 78 (In2GaZn), O 139 (Zn4), O 90 (In2Zn2), O 134 (In3Zn)"}, "long-range_barrier_eV": {"r²SCAN": 1.52, "HSE06": 1.56, "DD-PBE0": 1.65, "HISS": 1.74, "HSE06, relaxed": 1.56}, "its_range_across_methods": {"eV": 0.22, "percent_of_their_mean": 14}, "that_barrier_plus_the_lowest_site's_formation_energy_eV": {"r²SCAN": 0.36, "HSE06": 0.49, "DD-PBE0": 1.12, "HISS": 0.82, "HSE06, relaxed": 0.52}, "level_(+1/−1)_between_the_lowest_forms,_with_H⁻_alone_at_−1,_from_the_conduction_edge_eV": {"r²SCAN": 0.74, "HSE06": 0.56, "DD-PBE0": -0.02, "HISS": 0.34, "HSE06, relaxed": 0.53}, "that_level_with_the_lower_of_H⁻_and_a_hydroxyl_beside_two_trapped_electrons_eV": {"r²SCAN": 0.56, "HSE06": 0.4, "DD-PBE0": -0.13, "HISS": 0.27, "HSE06, relaxed": 0.36}, "methods_agree_on_that_one's_sign": false, "diffusivity": {"100 °C": {"log10_of_D_in_cm²/s": {"r²SCAN": -21.3, "HSE06": -22.6, "DD-PBE0": -23.5, "HISS": -24.8, "HSE06, relaxed": -22.4}, "range_in_decades": 3.5, "log10_of_D_at_the_edge": {"r²SCAN": -21.3, "HSE06": -22.6, "DD-PBE0": -26.9, "HISS": -24.8, "HSE06, relaxed": -22.4}, "proton's_over_deuteron's_in_r²SCAN": 1.7}, "200 °C": {"log10_of_D_in_cm²/s": {"r²SCAN": -17.1, "DD-PBE0": -18.9, "HISS": -19.9, "HSE06, relaxed": -18.0}, "range_in_decades": 2.8, "log10_of_D_at_the_edge": {"r²SCAN": -17.1, "DD-PBE0": -21.6, "HISS": -19.9, "HSE06, relaxed": -18.0}, "proton's_over_deuteron's_in_r²SCAN": 1.5}, "300 °C": {"log10_of_D_in_cm²/s": {"r²SCAN": -14.4, "HSE06": -15.3, "DD-PBE0": -15.9, "HISS": -16.7, "HSE06, relaxed": -15.2}, "range_in_decades": 2.3, "log10_of_D_at_the_edge": {"r²SCAN": -14.4, "HSE06": -15.3, "HISS": -16.7, "HSE06, relaxed": -15.2}, "proton's_over_deuteron's_in_r²SCAN": 1.5}, "400 °C": {"log10_of_D_in_cm²/s": {"r²SCAN": -12.5, "HSE06": -13.2, "DD-PBE0": -13.8, "HISS": -14.5, "HSE06, relaxed": -13.2}, "range_in_decades": 2.0, "log10_of_D_at_the_edge": {"r²SCAN": -12.5, "HSE06": -13.2, "DD-PBE0": -15.7, "HISS": -14.5, "HSE06, relaxed": -13.2}, "proton's_over_deuteron's_in_r²SCAN": 1.5}}, "Arrhenius_fit_of_D": {"activation_energy_eV": {"r²SCAN": 1.47, "HSE06": 1.55, "DD-PBE0": 1.62, "HISS": 1.71, "HSE06, relaxed": 1.53}, "log10_of_D0_in_cm²/s": {"r²SCAN": -1.5, "HSE06": -1.7, "DD-PBE0": -1.6, "HISS": -1.7, "HSE06, relaxed": -1.8}}, "notes": ["The defect was undone at 74 minima of charge +1, and the film gained under 0.05 eV at each."], "run_times": ["rough r²SCAN relaxations of a search, in our DFT code, 52 runs (168 atoms): 41 to 289 s each on 4 vCPUs (AMD EPYC, Intel Xeon).", "rough r²SCAN searches for saddles, from guesses or nudged elastic bands, with their descents, in our DFT code, 120 runs (169 atoms): 812 to 6,253 s each on 4 vCPUs (AMD EPYC, Intel Xeon).", "rough r²SCAN searches for saddles, from guesses or nudged elastic bands, with their descents, in our DFT code, 23 runs (169 atoms): 52 to 500 s each on 8 vCPUs (AMD EPYC, Intel Xeon).", "rough r²SCAN relaxations of a search, in our DFT code, 28 runs (168 atoms): 29 to 107 s each on 8 vCPUs (AMD EPYC, Intel Xeon).", "r²SCAN relaxation and single point, in our DFT code, 4 runs (169 atoms): 15 to 22 s each on one H200.", "single points in HSE06, DD-PBE0, HISS, with the search for lower states, in our DFT code, 14 runs (169 atoms): 41 to 65 s each on one H200.", "HSE06 relaxation and single point, in our DFT code, 4 runs (169 atoms): 24 to 36 s each on one H200.", "the whole cell's rough r²SCAN force constants, by finite differences, in our DFT code, 14 runs (169 atoms): 120 to 185 s each on one H200.", "r²SCAN saddle search and single point, in our DFT code, 10 runs (169 atoms): 14 to 27 s each on one H200.", "HSE06 saddle search and single point, in our DFT code, 10 runs (169 atoms): 31 to 43 s each on one H200.", "the molecule H₂ in each method, in our DFT code (2 atoms): 55 s on one H200.", "r²SCAN saddle search and single point, in our DFT code, 7 runs (169 atoms): 236 to 824 s each on 8 vCPUs (AMD EPYC, Intel Xeon).", "single points in HSE06, DD-PBE0, HISS, with the search for lower states, in our DFT code, 7 runs (169 atoms): 41 to 70 s each on one H100.", "HSE06 saddle search and single point, in our DFT code, 7 runs (169 atoms): 34 to 49 s each on one H100.", "the whole cell's rough r²SCAN force constants, by finite differences, in our DFT code, 7 runs (169 atoms): 135 to 163 s each on one H100."]}